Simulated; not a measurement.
{"formula": "RbY2CuS4", "space_group": "Cmcm", "property": "band gap", "method": {"name": "HSE06, without phonons or spin–orbit coupling, but for the values that name the coupling", "program": "dft", "known_error": "In our tests on 80 compounds of Cu or Ag, HSE06 missed the measured gap by 0.35 eV on average, and was usually too narrow."}, "notes": ["Coordinates of k are in the reciprocal axes of the conventional cell."], "values": {"band_gap_eV": 1.98, "gap_type": "indirect", "valence_top_at": "Γ", "conduction_bottom_at": "zone-boundary point k = (0, 1, 0)", "least_direct_gap_eV": 2.12, "least_direct_gap_at": "zone-boundary point k = (0, 1, 0)", "band_gap_with_spin_orbit_eV": 1.97}, "structure": {"cell": {"a": 3.975, "b": 13.706, "c": 13.747}, "sites": [["Rb", "4c", 0, 0.107, 0.25], ["Y", "8f", 0, 0.3656, 0.0618], ["Cu", "4c", 0, 0.8343, 0.25], ["S", "4a", 0, 0, 0], ["S", "4c", 0, 0.424, 0.25], ["S", "8f", 0, 0.2601, 0.6092]], "relaxed_in": "r²SCAN", "starting_structure": "a calculated one from the Materials Cloud three-dimensional crystals database, as copied in the data set Massive Atomic Diversity"}, "ground_state": {"method": "r²SCAN", "program": "dft", "energy_above_hull_meV_per_atom": 0, "band_gap_eV": 1.22, "magnetic_order": "none"}, "notes_on_the_results": {"notes": ["The gap with spin–orbit coupling is HSE06's, less the 0.01 eV that the coupling takes from the gap in r²SCAN on this structure."]}, "run_times": {"this_property": ["HSE06 single point with band energies (16 atoms, 40 k-points, bands at 2 k-points): 41 s on 16 vCPUs (AMD EPYC).", "r²SCAN+SOC single point with band energies (16 atoms, 24 k-points, with a search for the band edges over many further k-points): 14 s on 16 vCPUs (AMD EPYC).", "Together these used 15 vCPU-minutes.", "Of these, the runs added for a study of the band edges with spin–orbit coupling (methods run: r²SCAN+SOC) used 3.7 vCPU-minutes.", "A calculation may also rest on runs that weren't added for it."]}}